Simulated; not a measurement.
{"formula": "Na3VO3S", "space_group": "R3c", "property": "vacancy", "of": {"defect": "Na vacancy", "charge": 0}, "method": {"name": "r²SCAN supercell, relaxed in a fixed cell", "program": "dft", "known_error": "In 25 pure metals the vacancy's energy was 0.3 eV from the measured one on average and up to 1.1 eV off, and five vacancies other than O's in compounds with a gap were 0.2 to 1.1 eV too low; no alloy or metallic compound was checked, and of magnetic compounds only two oxides, whose O vacancies were 0.3 and 0.9 eV too high."}, "notes": ["It is in a supercell of 64 atoms that repeats every 10.6 Å.", "In the compound the chemical potential of Na is at most its element's, and wherever it is lower, the vacancy costs less by as much.", "Only the neutral defect was calculated, though in a crystal with a gap a charged one may cost less.", "The remaining notes are on the crystal's structure and ground state.", "In a chromate or an alkali metal's vanadate, the gap in r²SCAN can be too wide, as four were by 15 to 23% in our tests."], "caution": "Some of these results are doubtful; see the notes after them.", "values": {"formation_energy_with_its_atom_put_in_its_element_eV": 4.39, "the_same_with_no_atom_moved_eV": 4.64, "element_as": "bcc Na (space group Im-3m)", "change_of_net_moment_muB": 1.0}, "structure": {"cell": {"a": 8.51, "c": 12.164}, "sites": [["Na", "18b", -0.0003, 0.309, 0], ["V", "6a", 0, 0, 0.2176], ["O", "18b", 0.0002, 0.1888, 0.1742], ["S", "6a", 0, 0, 0.4009]], "relaxed_in": "r²SCAN", "starting_structure": "a calculated one from the Materials Project"}, "ground_state": {"method": "r²SCAN", "program": "dft", "energy_above_hull_meV_per_atom": 0, "magnetic_order": "none"}, "notes_on_the_results": {"notes": ["Relaxing moves the nearest atoms: 4 O by 0.13 Å outwards on average.", "The crystal's gap in r²SCAN is 3.39 eV, and the vacancy leaves 1.0 holes in the valence band or near it.", "Many real oxides, nitrides and halides trap a hole on one or two anions beside a cation's vacancy, and a functional without exact exchange tends to spread it. So such a vacancy's empty levels may lie much deeper in the gap, and nothing here shows that it is a shallow acceptor.", "A learned potential (PET-OMat) gave DFT its first guess. It also pushed the atoms around this vacancy to look for other minima, and the lowest that it reached in that way led DFT to the same energy as another starting structure."]}, "run_times": {"this_property": ["The learned potential PET-OMat, relaxations of a supercell with a vacancy (63 atoms, 1 defect position): 3.5 min on 16 vCPUs (AMD EPYC).", "r²SCAN relaxation in a fixed cell, 5 runs (2×2×2 k-mesh): from 23 s (64 atoms, 5 steps) to 2.4 min (63 atoms, spin-polarised, 6 steps) on 16 vCPUs (Intel Xeon), summing to 5.8 min.", "r²SCAN single point, 6 runs (63 atoms, spin-polarised): from 33 s (2×2×2 k-mesh) to 2.3 min (3×3×3 k-mesh) on 16 vCPUs (Intel Xeon), summing to 7.7 min.", "r²SCAN single point, 2 runs (16 atoms): 9 s (32 k-points) and 16 s (108 k-points) on 4 vCPUs (Intel Xeon).", "Together these used 4.6 vCPU-hours.", "Its runs, timed or not, include those on the perfect crystal, but not any shared ones behind its element's energy."]}}